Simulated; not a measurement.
{"formula": "Cs4Pb3PuBr12", "space_group": "C2/m", "property": "Bader charges", "method": {"name": "r²SCAN+U (U = 1 eV on Pu), with Bader's analysis of the density", "program": "our DFT code", "known_error": "In our tests on over 100 crystals, our DFT code's and VASP's mean charges of an element differed by 0.01 e in the median, and by about 0.3 e at most, in perchlorates, where our DFT code's match a calculation with all the electrons."}, "notes": ["A Bader charge is not an oxidation state: in a salt it's usually smaller, and in an alloy it also counts how the atoms share the space.", "Our own script averages the atoms' charges, and gives any maximum of the density on a bond between two like atoms of a non-metal or metalloid to those atoms.", "Electrons between the atoms, as in an electride, count as an atom's unless the density has a maximum there.", "The values leave out spin–orbit coupling.", "The remaining notes are on the crystal's structure and ground state.", "The ground state's moments on plutonium are the spins alone, without the orbital moments that spin–orbit coupling brings. The real moments on plutonium, and their order, may be quite different, and in many such metals they vanish.", "An order of f orbitals can distort a crystal far more here than it really does.", "r²SCAN+U can choose the wrong magnetic order, or give one to a crystal that really has none."], "caution": "The crystal's structure or ground state is in some doubt; see the notes after the results.", "values": {"mean_charges_e": {"Cs": 0.88, "Pb": 1.19, "Pu": 1.54, "Br": -0.72}, "mean_basin_volumes_Å3": {"Cs": 44.1, "Pb": 25.1, "Pu": 24.4, "Br": 44.8}}, "structure": {"cell": {"a": 11.728, "b": 16.762, "c": 10.214, "beta": 124.84}, "sites": [["Cs", "2a", 0, 0, 0], ["Cs", "2b", 0, 0.5, 0], ["Cs", "4f", 0.25, 0.25, 0.5], ["Pb", "2c", 0, 0, 0.5], ["Pb", "4e", 0.25, 0.25, 0], ["Pu", "2d", 0, 0.5, 0.5], ["Br", "4g", 0, 0.2144, 0], ["Br", "4i", 0.2151, 0, 0.4275], ["Br", "8j", 0.0806, 0.3737, 0.7447], ["Br", "8j", 0.1656, 0.1261, 0.7475]], "relaxed_in": "r²SCAN+U (U = 1 eV on Pu)", "starting_structure": "a calculated one from the Alexandria database"}, "ground_state": {"method": "r²SCAN+U", "program": "our DFT code", "energy_above_hull_meV_per_atom": 53, "magnetic_order": "ferromagnetic", "kind_of_order_is_decided_in_this_method": false}, "notes_on_the_results": {"notes": ["The remaining notes are on the crystal's structure and ground state.", "The crystal's relaxation moved far from the starting structure.", "The crystal's relaxation began in space group Im-3m with 20 atoms in the primitive cell, and didn't keep that symmetry.", "The magnetic order is undecided, since the lowest states are too close to rank with confidence.", "The ground state's Fermi level lies about 0.3 eV above a gap of about 0.4 eV, with 3 electrons between them for every 20 atoms.", "The crystal comes out as a metal with its U, which suits insulators: a U favours moments, and an order of charges or orbitals that would open a gap can be missed.", "Spin–orbit coupling takes the ground state's density of states at the Fermi level from 0.21 to 0.39 per eV per atom."]}, "run_times": {"this_property": ["Our DFT code, r²SCAN+U single point with Bader charges (20 atoms, 108 k-points, spin-polarised): 4.4 min on 16 vCPUs (Intel Xeon)."]}}